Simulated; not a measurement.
{"material": "amorphous SiO₂/largely crystalline HfO₂ with an oxide layer of 75% Ge and 25% Gd", "family": "dipole layers between amorphous silica and largely crystalline hafnia", "design": {"dopant": "Gd", "codopant": "Ge", "share": 75}, "added_cations_1e14_per_cm2": {"Gd": 1.81, "Ge": 5.44}, "method": "Learned potentials made this structure. NEP89 quenched the two films, and PET-MAD relaxed them, and then, with every mass set to 25 u, melted the middle of the stack at 5000 K, held it at 3200 K for 4.5 ps, cooled it to 1400 K in 9 ps and then to 100 K, and relaxed it. r²SCAN in VASP at 420 eV (PAW, Γ point, dipole correction) then relaxed it for up to 12 steps, towards 0.12 eV/Å. Atoms tagged 0 stayed where the potentials put them, and those tagged 2 moved as one body. A threshold shift is the vacuum step of a blank, which is the same stack with a layer of HfO₂, less this stack's. The learned potential is poor for open 4f shells, so it melted Y in place of Gd, and only the DFT relaxation tells the two apart. There Gd is trivalent, with its 4f electrons held in the core, so their levels are left out of the gap. Our DFT code has no PAW file of Eu, Gd or Yb with 4f in the core, so VASP calculated these cells. The undoped ones are our DFT code's.", "check_against_measurements": "This method missed its check: for six elements, differences between mean shifts were 0.32 V off, where 0.25 was allowed and predicting no change gives 0.44. That supports a large change's direction, and not its size. The other quantities are unchecked. Measured with Gd alone, in other stacks: about −0.35 V from a cap of unknown dose, though +0.11 V without the gate's silicon overlayer (Caraveo-Frescas et al., Applied Physics Letters, 2012). No measured shift was compared for Ge.", "limits": "There is no silicon channel, gate metal or fixed charge, and the layer was put at the interface by hand. The potentials have no explicit long-range electrostatics. PET-MAD's energies favour large dipoles more than r²SCAN's do, so it probably exaggerates differences between layers. The slab's free faces can set its gap. The melt's height is fixed by an assumed volume for each oxide, which the added thickness mostly repeats.", "note": "This is one small glass. Its step scatters from glass to glass by 0.6 to 1.2 V, depending on the layer, so only the mean of many is a prediction. A state's shares are of its weight inside VASP's PAW spheres, and another division would give other shares.", "zero_of_the_shifts": "The blank only adds HfO₂ to HfO₂, which should shift nothing, yet its vacuum step lies 0.26 ± 0.05 V from that of the stack with no layer, for an unknown cause. So the zero of these shifts is unsure by about that much, and those from the blank were mostly more negative than the measured ones. This layer's mean shift is negative from the blank and positive from the stack with no layer, so the calculation doesn't show which way it moves a threshold.", "threshold_shift_of_all_cells_V": {"mean": -0.176, "standard_error": 0.08, "cells": 125, "mean_from_the_stack_with_no_layer": 0.092}, "r2SCAN": {"vacuum_step_hafnia_less_silica_eV": -1.408, "slab_gap_eV": 4.163, "highest_filled_state_shares": {"O": 0.94, "Si": 0.0, "Hf": 0.01, "Ge": 0.0, "Gd": 0.04}, "lowest_empty_state_shares": {"O": 0.48, "Si": 0.01, "Hf": 0.13, "Ge": 0.35, "Gd": 0.03}, "threshold_shift_V": -0.295, "largest_force_left_eV_per_angstrom": 0.079, "dopants": {"Gd": {"effective_coordination_number": 3.91, "oxygen_bond_angstrom": 2.207, "share_of_its_oxygens_on_Si": 0.57, "share_of_its_oxygens_on_Hf": 0.14}, "Ge": {"effective_coordination_number": 4.07, "oxygen_bond_angstrom": 1.77, "share_of_its_oxygens_on_Si": 0.21, "share_of_its_oxygens_on_Hf": 0.42}}, "Si_O_Si_bridges": 43, "oxygens_on_one_Si": 10, "O_O_bonds": 0}, "structure_from_the_learned_potentials": {"cell_angstrom": [10.5, 10.5, 29.0], "elements": "O O O O O Si Si Si Si O Si Si O O O O O O O O Si Si O O Si Si O O O O Si O O Si Si O O Si O O Si Si Si Si O Si O O O O O O Si Si O O O Si O O O O O Si O O O O O Si O O Hf O Hf Hf Hf Hf O O O O O O O O O O O Hf O O O O O O O O O O O O O O Hf Hf Hf O O O O O Hf Hf Hf O O O O O Hf Hf Hf Hf Hf Hf O Hf O Hf Hf O O O O O Hf Hf O O Hf O O O O O O O Ge O Ge O O Ge O Ge O O Ge O Ge O Gd O Gd O O", "tags": "01101001111001001110010101100011110000111111101110000111000000000011100122111121112121122122212112121221121221212121121212212222112211112122211211111111111111111111111", "positions_angstrom": [[1.5, 6.109, 8.457], [9.516, 3.652, 14.126], [0.552, 0.057, 11.529], [9.453, 1.032, 5.13], [7.939, 7.005, 11.017], [4.208, 8.184, 6.135], [9.647, 2.476, 5.925], [9.188, 5.988, 10.842], [0.71, 10.432, 9.866], [3.915, 9.505, 10.576], [7.501, 4.042, 9.391], [3.072, 6.487, 8.323], [7.533, 4.379, 7.826], [7.517, 4.807, 15.731], [8.498, 3.562, 5.511], [2.8, 2.696, 7.449], [4.132, 5.713, 15.473], [0.013, 2.676, 12.012], [5.363, 7.586, 11.581], [9.347, 2.106, 7.488], [7.524, 4.675, 6.24], [10.474, 4.076, 12.918], [7.769, 8.031, 7.568], [4.322, 4.56, 12.148], [6.704, 9.218, 7.598], [0.444, 7.382, 8.744], [8.853, 4.72, 9.913], [3.265, 4.152, 5.365], [8.193, 6.123, 5.855], [9.105, 8.671, 5.328], [2.931, 5.004, 16.426], [6.54, 2.944, 12.127], [9.684, 0.451, 9.504], [7.136, 1.769, 11.171], [9.963, 10.041, 5.641], [0.976, 9.902, 5.122], [5.645, 8.907, 6.413], [2.952, 1.328, 8.314], [5.975, 0.672, 10.828], [3.719, 4.618, 17.806], [6.8, 7.123, 12.144], [3.929, 7.879, 10.92], [9.99, 1.165, 12.295], [5.863, 4.418, 11.816], [10.227, 6.93, 10.083], [2.338, 2.895, 5.892], [8.419, 1.047, 11.847], [3.733, 6.807, 9.746], [6.222, 4.639, 10.208], [3.351, 7.867, 7.488], [0.69, 3.065, 5.76], [9.98, 10.101, 7.263], [4.397, 5.188, 6.003], [5.089, 10.331, 9.779], [5.942, 9.184, 9.028], [6.62, 5.601, 12.7], [5.934, 4.643, 5.8], [2.359, 10.478, 5.737], [3.961, 5.355, 7.571], [3.424, 9.337, 5.315], [2.252, 0.192, 7.369], [2.692, 1.472, 5.142], [4.458, 0.77, 8.577], [8.807, 7.499, 6.462], [10.143, 7.243, 7.325], [4.354, 6.725, 5.388], [0.964, 8.913, 9.235], [9.76, 5.357, 12.189], [7.541, 2.438, 9.722], [9.003, 0.622, 8.045], [7.481, 0.161, 7.615], [2.722, 7.674, 11.956], [3.972, 4.885, 23.449], [5.122, 3.134, 23.874], [7.855, 8.381, 19.64], [5.457, 3.412, 18.219], [0.099, 3.014, 18.511], [2.908, 1.69, 16.199], [10.372, 3.143, 23.878], [1.618, 10.217, 20.119], [1.453, 6.59, 20.227], [1.554, 2.977, 20.222], [2.68, 3.141, 23.825], [9.643, 3.273, 16.863], [5.443, 4.885, 22.06], [9.131, 3.313, 19.831], [9.682, 8.598, 18.886], [5.442, 8.386, 22.058], [10.369, 10.142, 23.873], [7.787, 6.424, 16.884], [7.927, 10.141, 23.824], [7.969, 8.39, 21.866], [5.443, 1.388, 22.055], [6.584, 5.015, 18.187], [2.678, 10.138, 23.821], [7.115, 10.206, 20.132], [9.038, 5.958, 18.609], [2.722, 1.393, 21.866], [3.652, 0.537, 17.816], [2.72, 8.392, 21.861], [1.587, 1.653, 18.005], [5.12, 10.137, 23.871], [5.117, 6.635, 23.873], [6.932, 2.029, 17.927], [2.715, 4.881, 19.714], [1.308, 10.143, 22.348], [2.818, 1.382, 19.702], [7.971, 4.889, 21.868], [10.368, 6.639, 23.874], [4.394, 9.527, 19.647], [7.926, 6.644, 23.824], [1.655, 8.336, 18.205], [6.561, 3.137, 22.348], [7.89, 1.554, 19.672], [1.311, 3.144, 22.35], [6.991, 6.675, 20.353], [6.992, 7.886, 18.007], [7.972, 1.392, 21.867], [4.061, 2.972, 19.617], [7.93, 3.141, 23.825], [0.391, 6.711, 17.838], [3.97, 8.386, 23.446], [9.22, 8.39, 23.452], [7.829, 4.921, 19.79], [6.557, 6.637, 22.349], [9.224, 4.889, 23.452], [2.676, 6.642, 23.817], [3.976, 1.387, 23.449], [9.598, 6.983, 16.389], [0.439, 10.036, 18.345], [6.559, 10.138, 22.348], [0.192, 8.392, 22.062], [3.958, 6.441, 19.736], [6.609, 3.195, 20.168], [5.937, 10.481, 14.739], [3.696, 8.038, 14.316], [9.224, 1.392, 23.453], [2.924, 8.068, 19.783], [0.194, 1.396, 22.062], [2.721, 4.887, 21.864], [1.306, 6.641, 22.345], [4.186, 8.204, 17.248], [4.938, 2.286, 16.369], [0.192, 4.891, 22.06], [2.784, 0.646, 14.643], [6.306, 7.577, 15.481], [1.064, 4.794, 18.469], [8.474, 9.44, 15.413], [8.546, 3.441, 15.517], [0.608, 8.7, 14.125], [4.829, 9.698, 17.963], [9.641, 1.002, 18.917], [6.299, 10.231, 17.24], [10.11, 9.842, 14.925], [2.483, 3.589, 15.794], [4.523, 7.464, 15.695], [7.665, 1.933, 15.285], [1.844, 6.173, 16.491], [6.364, 1.163, 16.147], [10.119, 0.751, 13.846], [6.962, 9.072, 14.649], [1.428, 4.586, 13.286], [3.059, 5.834, 13.26], [0.371, 10.36, 16.407], [2.334, 9.496, 13.31], [7.291, 8.323, 13.118], [1.917, 1.048, 9.58]]}, "structure_after_r2SCAN": {"cell_angstrom": [10.5, 10.5, 29.0], "elements": "O O O O O Si Si Si Si O Si Si O O O O O O O O Si Si O O Si Si O O O O Si O O Si Si O O Si O O Si Si Si Si O Si O O O O O O Si Si O O O Si O O O O O Si O O O O O Si O O Hf O Hf Hf Hf Hf O O O O O O O O O O O Hf O O O O O O O O O O O O O O Hf Hf Hf O O O O O Hf Hf Hf O O O O O Hf Hf Hf Hf Hf Hf O Hf O Hf Hf O O O O O Hf Hf O O Hf O O O O O O O Ge O Ge O O Ge O Ge O O Ge O Ge O Gd O Gd O O", "tags": "01101001111001001110010101100011110000111111101110000111000000000011100122111121112121122122212112121221121221212121121212212222112211112122211211111111111111111111111", "positions_angstrom": [[1.5, 6.109, 8.457], [9.43, 3.528, 14.302], [0.519, -0.022, 11.556], [9.453, 1.032, 5.13], [7.955, 6.885, 11.155], [4.208, 8.184, 6.135], [9.647, 2.476, 5.925], [9.199, 5.876, 10.913], [0.695, 10.405, 9.89], [3.894, 9.446, 10.553], [7.501, 3.981, 9.381], [3.072, 6.487, 8.323], [7.533, 4.379, 7.826], [7.386, 4.515, 15.905], [8.498, 3.562, 5.511], [2.8, 2.696, 7.449], [3.927, 5.449, 15.641], [-0.022, 2.519, 12.223], [5.374, 7.546, 11.556], [9.347, 2.106, 7.488], [7.524, 4.675, 6.24], [10.4, 3.935, 13.085], [7.769, 8.031, 7.568], [4.238, 4.354, 12.042], [6.704, 9.218, 7.598], [0.414, 7.343, 8.775], [8.846, 4.643, 9.943], [3.265, 4.152, 5.365], [8.193, 6.123, 5.855], [9.105, 8.671, 5.328], [2.762, 4.652, 16.571], [6.53, 2.857, 12.113], [9.684, 0.445, 9.504], [7.134, 1.684, 11.163], [9.963, 10.041, 5.641], [0.976, 9.902, 5.122], [5.645, 8.907, 6.413], [2.952, 1.328, 8.314], [5.958, 0.608, 10.825], [3.52, 4.167, 17.954], [6.744, 7.0, 12.202], [3.922, 7.836, 10.938], [9.94, 0.998, 12.395], [5.8, 4.292, 11.777], [10.22, 6.824, 10.118], [2.338, 2.895, 5.892], [8.389, 0.944, 11.87], [3.72, 6.78, 9.753], [6.213, 4.565, 10.194], [3.351, 7.867, 7.488], [0.69, 3.065, 5.76], [9.98, 10.101, 7.263], [4.397, 5.188, 6.003], [5.061, 10.29, 9.768], [5.932, 9.16, 9.016], [6.458, 5.483, 12.724], [5.934, 4.643, 5.8], [2.359, 10.478, 5.737], [3.961, 5.355, 7.571], [3.424, 9.337, 5.315], [2.252, 0.192, 7.369], [2.692, 1.472, 5.142], [4.458, 0.77, 8.577], [8.807, 7.499, 6.462], [10.143, 7.243, 7.325], [4.354, 6.725, 5.388], [0.921, 8.871, 9.273], [9.718, 5.179, 12.257], [7.541, 2.37, 9.714], [9.003, 0.622, 8.045], [7.481, 0.161, 7.615], [2.744, 7.576, 11.998], [3.752, 4.459, 23.626], [4.902, 2.708, 24.051], [7.632, 7.951, 19.848], [5.24, 2.996, 18.451], [-0.095, 2.587, 18.702], [2.817, 1.404, 16.474], [10.152, 2.718, 24.055], [1.443, 9.818, 20.281], [1.218, 6.208, 20.414], [1.304, 2.545, 20.416], [2.46, 2.716, 24.002], [9.507, 2.942, 17.04], [5.222, 4.46, 22.237], [8.901, 2.912, 19.973], [9.45, 8.242, 19.107], [5.221, 7.961, 22.234], [10.148, 9.717, 24.05], [7.581, 6.088, 17.095], [7.706, 9.715, 24.0], [7.748, 7.965, 22.043], [5.223, 0.963, 22.232], [6.383, 4.575, 18.362], [2.457, 9.713, 23.997], [6.917, 9.793, 20.305], [8.792, 5.621, 18.849], [2.501, 0.968, 22.042], [3.692, 0.347, 18.164], [2.499, 7.967, 22.038], [1.436, 1.247, 18.18], [4.899, 9.712, 24.047], [4.897, 6.21, 24.05], [6.763, 1.645, 18.122], [2.504, 4.476, 19.886], [1.087, 9.718, 22.524], [2.619, 1.015, 19.914], [7.75, 4.464, 22.045], [10.148, 6.214, 24.051], [4.232, 9.03, 19.827], [7.705, 6.218, 24.0], [1.422, 7.95, 18.395], [6.341, 2.712, 22.525], [7.706, 1.142, 19.857], [1.09, 2.718, 22.526], [6.751, 6.241, 20.545], [6.714, 7.512, 18.23], [7.752, 0.967, 22.044], [3.807, 2.663, 19.875], [7.709, 2.715, 24.002], [0.184, 6.306, 18.088], [3.75, 7.961, 23.623], [9.0, 7.964, 23.628], [7.603, 4.508, 19.97], [6.336, 6.211, 22.526], [9.003, 4.464, 23.629], [2.456, 6.216, 23.993], [3.755, 0.961, 23.626], [9.394, 6.63, 16.649], [0.223, 9.636, 18.509], [6.338, 9.713, 22.525], [-0.029, 7.967, 22.238], [3.69, 6.049, 19.841], [6.392, 2.76, 20.359], [5.83, 10.239, 14.896], [3.618, 7.77, 14.4], [9.004, 0.967, 23.629], [2.683, 7.693, 19.96], [-0.027, 0.97, 22.238], [2.501, 4.462, 22.04], [1.086, 6.216, 22.522], [3.934, 8.014, 17.321], [4.833, 1.994, 16.543], [-0.029, 4.466, 22.236], [2.667, 0.272, 15.008], [6.155, 7.285, 15.654], [0.83, 4.378, 18.712], [8.348, 9.134, 15.561], [8.448, 3.172, 15.669], [0.478, 8.422, 14.203], [4.739, 9.352, 18.184], [9.462, 0.619, 19.104], [6.175, 9.86, 17.358], [9.971, 9.544, 15.037], [2.345, 3.239, 15.905], [4.357, 7.198, 15.838], [7.577, 1.652, 15.458], [1.643, 5.772, 16.78], [6.271, 0.872, 16.339], [10.027, 0.455, 13.922], [6.812, 8.798, 14.835], [1.348, 4.478, 13.46], [3.055, 5.646, 13.264], [0.15, 9.97, 16.586], [2.222, 9.304, 13.452], [7.177, 8.114, 13.284], [1.911, 1.01, 9.584]]}, "run_times": ["melt and quench of 2 cells with the learned potential PET-MAD, 64 runs (167 atoms): 2,115 to 6,260 s each on 4 vCPUs (AMD EPYC, Intel Xeon).", "r²SCAN relaxation in VASP, 127 runs (167 atoms): 898 to 16,058 s each on 16 vCPUs (AMD EPYC, Intel Xeon).", "HSE06 single point in VASP, 4 runs (167 atoms): 1,691 to 2,529 s each on 16 vCPUs (AMD EPYC).", "r²SCAN relaxation in VASP, with no result as it passed its time limit: 24,004 s on 16 vCPUs (AMD EPYC)."]}